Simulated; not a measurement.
{"formula": "FeSnF4", "space_group": "P2_1/c", "property": "refractive index and optical absorption", "method": {"name": "r²SCAN+U by independent particles, moved to HSE06's gap, without excitons, local fields, phonons or spin–orbit coupling", "program": "dft", "known_error": "We have no test on magnets, and in our tests on 54 other crystals with direct gaps over 1.2 eV, it missed the refractive index measured below the gap by 3% on average."}, "notes": ["In a magnet one shift for all transitions is crude, and those within an ion's own shell, which colour many such crystals, are missing.", "The onsets share the error of HSE06's gap. In our tests on 44 magnetic insulators of 3d metals, HSE06 missed the measured gap, mostly an edge of absorption, by 0.7 eV on average, and was usually too wide.", "Coordinates of k are in the reciprocal axes of the conventional cell.", "The remaining notes are on the crystal's structure and ground state.", "In our tests on five chlorides and bromides, the gap in r²SCAN with a U was up to 1.5 eV too narrow. We have tested no fluoride, whose gap may be several eV too narrow.", "r²SCAN+U can choose the wrong magnetic order, or give one to a crystal that really has none."], "caution": "The crystal's structure or ground state is in some doubt; see the notes after the results.", "structure": {"cell": {"a": 5.449, "b": 5.648, "c": 5.479, "beta": 92.49}, "sites": [["Fe", "2a", 0, 0, 0], ["Sn", "2d", 0.5, 0, 0.5], ["F", "4e", 0.1512, 0.1925, 0.7052], ["F", "4e", 0.3171, 0.6431, 0.6147]], "relaxed_in": "r²SCAN+U (U = 2.5 eV on Fe)", "starting_structure": "a calculated one from the Alexandria database"}, "values": {"refractive_index_at_long_wavelengths": 1.81, "electronic_permittivity": 3.27, "refractive_index_at_589_nm": 1.86, "birefringence_at_long_wavelengths": 0.007, "birefringence_at_589_nm": 0.007, "abbe_number": 22, "onset_of_direct_absorption_at_1_per_μm_eV": 3.8, "onset_above_band_gap_eV": 0.87, "onset_of_direct_absorption_at_10_per_μm_eV": 4.86, "direct_absorption_at_589_nm_per_μm": 0, "efficiency_of_an_ideal_solar_cell_0.5_μm_thick_by_direct_absorption_percent": 0.6}, "ground_state": {"method": "r²SCAN+U", "program": "dft", "energy_above_hull_meV_per_atom": 102, "magnetic_order": "antiferromagnetic"}, "notes_on_the_results": {"notes": ["Every transition is moved up by 0.56 eV, which makes the least direct gap 3.05 eV, as in HSE06. The band gap in HSE06 is 2.93 eV, and without phonons nothing is absorbed between the two.", "The transition across r²SCAN+U's least direct gap, at the zone-boundary point k = (0.5, 0, 0), is forbidden or nearly so: its Kane energy 2|p|²/m is under 0.01 eV. The first transition at that point whose mean Kane energy is 1 eV or more lies 1.85 eV higher.", "Direct absorption that is under 1 per μm, but can still matter in a thick piece, begins at the least direct gap of 3.05 eV.", "Some polarisation reaches 1 per μm at 3.75 eV, and at 4.09 eV all of them do, a spread of 0.34 eV. The first polarisation lies along b and the last at 33° from c, 90° apart.", "Up to 10 eV, the mean ε₂, smoothed by 0.1 eV, has peaks of 4.1 at 5.3 eV, 4.3 at 6.3 eV and 2.7 at 8.4 eV.", "Sunlight (AM1.5G) offers 2.3 mA/cm² above the band gap of 2.93 eV, of which a film 500 nm thick on a mirror, with no reflection at its front, absorbs 0.2 by direct transitions. With only the radiative loss of a perfect absorber with that gap, a film's efficiency would be 0.6%.", "The remaining notes are on the crystal's structure and ground state.", "Another structure of this formula, one from Alexandria in space group P-1, lies 84 meV per atom below the crystal."]}, "run_times": {"this_property": ["HSE06 single point with band energies (12 atoms, 48 k-points, bands at 4 k-points, spin-polarised): 65 s on 16 vCPUs (AMD EPYC).", "r²SCAN+U single point with independent-particle optics (12 atoms, 250 k-points, 105 bands, k·p interpolation between the k-points, spin-polarised): 62 s on 16 vCPUs (AMD EPYC).", "r²SCAN+U single point with independent-particle optics (12 atoms, 250 k-points, 1 k-point for the optics, 28 empty bands, spin-polarised): 80 s on 16 vCPUs (Intel Xeon).", "Together these used 55 vCPU-minutes."]}}